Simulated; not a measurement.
{"formula": "Sc12Ni6Pd", "space_group": "Im-3", "property": "magnetic ground state among collinear orders", "method": {"name": "r²SCAN", "program": "dft", "known_error": "On metals with no moment on V to Ni or in an f shell in our tests, it told rightly whether a magnet has a net moment or is an antiferromagnet in 4 of 7, gave moments to 7 of 18 that have no magnetic order, and made weak magnets' moments several times too large. Its competing phases and elements may have used any of our builds. Put on one zero, their energies agreed within 0.13 meV per atom in nine of ten, but about one magnetic run in fifty ended in another state."}, "notes": ["The moments are spins alone, and a site's is that within a sphere whose radius is about 0.4 of its atom's shortest bond."], "caution": "Some of these results are doubtful; see the notes after them.", "structure": {"cell": {"a": 8.929}, "sites": [["Sc", "24g", 0, 0.1858, 0.2951], ["Ni", "12e", 0.1319, 0, 0.5], ["Pd", "2a", 0, 0, 0]], "relaxed_in": "r²SCAN", "starting_structure": "a calculated one from the Alexandria database"}, "values": {"magnetic_order": "ferromagnetic", "kind_of_order_is_decided_in_this_method": true, "net_moment_μB_per_formula_unit": 3.73, "magnetisation_T": 0.12, "site_moments_μB": {"Sc": 0.1, "Ni": 0.04}, "spin_polarisation_at_fermi_level_percent": -29, "list_of_orders": [{"order": "parallel spins", "energy_meV_per_magnetic_atom": 0}, {"order": "no moments", "energy_meV_per_magnetic_atom": 9.1}]}, "ground_state": {"method": "r²SCAN", "program": "dft", "energy_above_hull_meV_per_atom": 50}, "notes_on_the_results": {"notes": ["By their coarse meshes of k-points, the list's energies can be several meV off.", "The polarisation is averaged over about 0.1 eV, and is negative since it favours the minority spin.", "DFT often gives a metal weak moments that the real one lacks, so this one's may not be real.", "This is the lowest state found from nine collinear starts. The list's distances and energies, per Sc, are from rougher runs with fewer k-points, on the structure relaxed from parallel spins. With the full k-points, and relaxed only where that promised a gain, the best other state lies 8.9 meV per Sc higher."]}}